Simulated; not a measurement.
{"formula": "RbDy2CuS4", "space_group": "Cmcm", "property": "relaxed structure and formation energy", "method": {"name": "r²SCAN", "program": "our DFT code", "known_error": "On compounds of trivalent lanthanides with 4f in the core in our tests, it missed measured volumes by 1.5% and five formation enthalpies by 0.1 eV per atom on average. Its competing phases and elements may have used any of our builds. Put on one zero, their energies agreed within 0.13 meV per atom in nine of ten, but about one magnetic run in fifty ended in another state."}, "notes": ["A learned potential took the relaxation's first steps, and DFT finished it. No distortion of lower symmetry was looked for, except any that an order of spins or orbitals brings, so the crystal may be unstable against one.", "The hull is built from a list of measured and predicted phases of these elements, in the same method. Most of those were relaxed by a learned potential and then loosely by DFT, which in a few left the potential's cell as it was.", "A label such as S1 counts that element's sites, in the structure's order.", "The formation energy is relative to bcc Rb, hcp Dy (taken without spin, though weak 5d moments would lower that metal by about 20 meV per atom in r²SCAN with 4f frozen), fcc Cu and orthorhombic S₈.", "Our list of phases has no other structure of this formula, so none was compared.", "Dy is calculated as trivalent, with its 4f electrons held in the core, so their moment and levels are left out. Its PAW file is pslibrary's, regenerated with an added f projector that was set by agreement with VASP.", "Holding 4f in the core leaves false steps in formation energy from one lanthanide to the next. The energy above the hull mostly cancels these steps. A frozen 4f shell overstates the lanthanides' contraction. In our r²SCAN tests against measured cells, insulators' volumes were typically 2% too large with Pr or Nd and 1 to 2% too small with Dy to Tm, against 0.5% too large with Y, La or Lu.", "r²SCAN puts Cu's and Ag's filled d levels too high, so such a compound's gap is typically 0.6 to 1.1 eV too narrow, and can close."], "values": {"formation_energy_eV_per_atom": -1.925, "energy_above_hull_meV_per_atom": 0, "band_gap_eV": 1.21, "gap_is_direct": false, "least_direct_gap_eV": 1.31, "density_g_per_cm3": 5.37, "volume_Å3_per_atom": 23.29, "magnetic_order_without_4f_moments": "none", "dimensions_of_bonding": 3, "is_polar": false, "nearest_neighbours_Å": {"Cu–S": 2.33, "Dy–S": 2.7, "Rb–S": 3.2}, "neighbours": {"Rb": "8 S (2 at 3.20, 4 at 3.31 and 2 at 3.73 Å) and 3 Cu (2 at 3.69 and 1 at 3.74 Å) [1 more S at 4.34 Å]", "Dy": "6 S (3 at 2.70, 1 at 2.76 and 2 at 2.84 Å) and 2 Cu at 3.28 Å [DyS₆ octahedron, angles 82 to 95°]", "Cu": "4 S at 2.33 Å and 4 Dy at 3.28 Å [CuS₄ tetrahedron, angles 107 to 116°]", "S1": "4 Dy at 2.84 Å and 2 Rb at 3.73 Å", "S2": "2 Cu at 2.33 Å (116° apart), 2 Dy at 2.70 Å and 2 Rb at 3.20 Å", "S3": "1 Cu at 2.33 Å, 3 Dy (2 at 2.70 and 1 at 2.76 Å) and 2 Rb at 3.31 Å"}, "shortest_distances_of_other_pairs_Å": {"Rb–Rb": 3.97, "Dy–Dy": 3.97, "Cu–Cu": 3.97}, "lowest_mixture_of_other_formulas": [{"formula": "RbDy2Cu3S5", "space_group": "Cmcm", "share_of_atoms": 0.458, "formation_energy_eV_per_atom": -1.459, "structure_is_by_analogy": true}, {"formula": "RbDyS2", "space_group": "R-3m", "share_of_atoms": 0.333, "formation_energy_eV_per_atom": -2.161, "structure_is_from": "the Materials Project"}, {"formula": "Dy2S3", "space_group": "Ia-3", "share_of_atoms": 0.208, "formation_energy_eV_per_atom": -2.412, "structure_is_by_analogy": true}], "energy_above_that_mixture_meV_per_atom": -34}, "structure": {"cell": {"a": 3.967, "b": 13.692, "c": 13.725}, "sites": [["Rb", "4c", 0, 0.1071, 0.25], ["Dy", "8f", 0, 0.3657, 0.062], ["Cu", "4c", 0, 0.834, 0.25], ["S", "4a", 0, 0, 0], ["S", "4c", 0, 0.424, 0.25], ["S", "8f", 0, 0.2601, 0.609]], "relaxed_in": "r²SCAN", "before_relaxation": {"source": "a calculated one from the Alexandria database", "space_group": "Cmcm", "cell": {"a": 3.982, "b": 13.787, "c": 13.785}, "sites": [["Rb", "4c", 0, 0.1079, 0.25], ["Dy", "8f", 0, 0.3659, 0.0622], ["Cu", "4c", 0, 0.8353, 0.25], ["S", "4a", 0, 0, 0], ["S", "4c", 0, 0.4252, 0.25], ["S", "8f", 0, 0.2593, 0.6085]]}}, "notes_on_the_results": {"notes": ["Through its 6 S, Dy shares edges with 5 Dy and 2 Cu, and corners with 3 Dy (Dy–S–Dy 146 to 180°) and 1 Cu. Through its 4 S, Cu shares edges with 4 Dy, and corners with 2 Dy and 2 Cu (Cu–S–Cu 116°). That count leaves out Rb.", "The relaxed crystal is itself among the listed phases, one built by analogy with a form of RbGd₂CuS₄.", "No moments survive from a start with parallel spins.", "The band gap is indirect, from Γ to the zone-boundary point k = (0, 1, 0). The least direct gap lies at the zone-boundary point k = (0, 1, 0). Here k is in the reciprocal axes of the conventional cell."]}, "run_times": {"relaxation_and_ground_state": ["The learned potential PET-OMat, first guess at the structure, which DFT may not use (16 atoms): 7 s on 4 vCPUs (Intel Xeon).", "Our DFT code, r²SCAN single point, 2 runs (16 atoms): 38 s (96 k-points) and 39 s (24 k-points, spin-polarised) on 4 vCPUs (Intel Xeon).", "Our DFT code, r²SCAN relaxation (16 atoms, 24 k-points, 5 steps): 29 s on 4 vCPUs (Intel Xeon).", "Our DFT code, r²SCAN single point with band energies (16 atoms, 24 k-points, bands at 82 k-points): 6 s on 16 vCPUs (AMD EPYC).", "Our DFT code, r²SCAN single point with band energies, 2 runs (16 atoms, 24 k-points): 21 s (bands at 10 k-points) and 37 s (bands at 21 k-points) on 4 vCPUs (Intel Xeon).", "Together these used 13 vCPU-minutes."]}}